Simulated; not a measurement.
{"material": "amorphous Ge₃₂Sb₂₆Te₂₈Se₁₄", "nominal_atomic_percent": {"Ge": 32.0, "Sb": 26.0, "Se": 14.0, "Te": 28.0}, "how_its_cells_were_made": "A learned potential (a NEP) cooled 6 melts of about 100 atoms (starting temperature 1200 K) at 0.7 K/ps, under 0.3 GPa, and another, PET-MAD, annealed them. VASP, in r²SCAN+rVV10 without spin, then relaxed each glass's atoms and volume at 0 K. The melts were cooled under a load, which was chosen to bring six trial glasses near their measured densities. So fast a quench leaves more disorder than a real glass has, and the composition may really crystallise or unmix.", "cell": "Number 2 of 6. One cell's values scatter about the glass's.", "atoms_in_the_cell": {"Ge": 32, "Sb": 26, "Se": 14, "Te": 28}, "structure": {"method": "A learned potential's quench, last relaxed in r²SCAN+rVV10 by our DFT code.", "cubic_cell_side_angstrom": 14.474, "positions_angstrom": {"Ge": [[8.22, 10.43, 0.87], [12.5, 2.45, 0.41], [5.25, 3.88, 3.37], [5.23, 5.13, 8.85], [11.62, 9.43, 0.43], [11.09, 11.05, 13.14], [5.39, 9.39, 9.58], [5.92, 5.94, 1.94], [11.83, 0.3, 5.95], [6.9, 1.88, 12.68], [14.16, 8.04, 13.51], [8.05, 14.47, 7.34], [4.08, 7.09, 0.67], [7.62, 8.3, 14.1], [3.95, 12.4, 7.32], [11.41, 8.41, 9.99], [9.39, 13.14, 3.42], [8.86, 2.5, 4.35], [3.22, 0.2, 8.01], [2.57, 3.78, 6.27], [13.02, 3.62, 11.73], [5.79, 5.4, 11.2], [6.01, 13.36, 0.09], [5.07, 7.77, 11.46], [10.37, 6.48, 11.5], [6.41, 1.74, 2.0], [6.44, 12.39, 7.5], [0.11, 2.56, 2.81], [13.65, 12.52, 3.49], [11.97, 10.6, 10.93], [0.25, 12.04, 13.01], [3.96, 4.27, 12.39]], "Sb": [[3.07, 12.25, 4.73], [4.74, 1.07, 10.14], [14.4, 12.08, 8.34], [3.5, 8.11, 6.9], [8.42, 0.87, 0.4], [6.28, 2.69, 8.25], [11.55, 8.41, 6.44], [8.75, 6.85, 5.3], [1.57, 6.3, 3.05], [0.52, 0.31, 7.54], [3.69, 5.75, 4.87], [12.14, 5.05, 4.23], [12.59, 0.16, 11.35], [11.76, 12.74, 9.32], [8.11, 4.26, 11.93], [2.24, 11.67, 0.25], [3.01, 1.24, 14.38], [2.48, 2.72, 10.74], [2.2, 5.77, 13.71], [13.74, 5.39, 8.45], [8.89, 3.06, 9.44], [3.01, 10.39, 8.85], [4.88, 9.66, 4.83], [6.17, 7.43, 7.79], [13.17, 11.2, 5.87], [2.54, 4.83, 8.75]], "Se": [[13.91, 9.52, 1.02], [4.56, 0.08, 1.73], [13.69, 5.81, 11.04], [10.42, 2.31, 6.12], [0.05, 2.78, 13.34], [10.12, 6.4, 3.17], [5.26, 3.16, 14.1], [13.3, 4.54, 1.81], [2.86, 8.46, 2.27], [11.07, 3.5, 13.1], [7.75, 6.04, 0.36], [5.21, 8.81, 13.74], [14.25, 10.07, 11.66], [7.06, 10.61, 5.95]], "Te": [[7.22, 4.33, 5.35], [3.98, 1.63, 5.84], [11.56, 6.96, 13.99], [9.96, 12.75, 6.12], [1.21, 10.1, 5.04], [8.49, 8.44, 11.65], [6.17, 11.47, 2.0], [4.02, 12.61, 12.78], [6.91, 11.48, 9.92], [1.04, 14.06, 1.22], [13.71, 7.42, 4.31], [8.72, 12.0, 13.3], [8.84, 0.28, 10.03], [9.69, 9.47, 8.31], [13.73, 8.36, 8.34], [11.8, 0.07, 3.24], [10.96, 5.68, 7.32], [0.98, 14.28, 4.73], [7.27, 0.43, 4.24], [9.47, 3.18, 1.89], [10.24, 10.24, 2.51], [12.52, 13.0, 14.11], [2.53, 3.34, 1.77], [0.08, 3.37, 5.48], [12.97, 2.37, 9.45], [6.82, 8.04, 3.39], [2.47, 7.51, 11.43], [0.9, 13.95, 11.33]]}}, "density": {"method": "The volume that VASP's r²SCAN+rVV10 gave after the learned potential's quench.", "known_error": "It was about 4% under the measured density in 32 chalcogenide glasses and films.", "g_per_cm3": 5.57}, "thermal_conductivity": {"method": "Calculated by the harmonic theory of Allen and Feldman, in r²SCAN+rVV10 without spin, by our plane-wave PAW DFT code. That relaxed the cell's atoms again at its volume, to 0.003 eV/Å, and found its force constants by perturbation theory, at 300 eV and Γ. They were interpolated to 4×4×4 wavevectors. The long-ranged forces of the Born charges are left out in this cell, where the filled and empty levels at that k-point, which may be a defect's, lie within 0.5 eV, and the levels there are smeared by 0.05 eV. A mode's diffusivity sums its couplings to the others by the heat flux, and we gave that sum's delta function a Gaussian's standard deviation of 0.34 meV, which is four spacings of the lower half of the modes. The modes have Bose–Einstein statistics, and the structure is frozen at every temperature. Anharmonicity, the long free paths of sound waves, any electrons' heat and a film's interfaces are left out.", "known_error": "It usually reads low, and it failed its check on changes. For about 35 chalcogenide glasses and films at room temperature, it gave a median of about 0.75 of the measured value, and 0.6 to 1.15 for eight in ten. Most bulk selenides read about 0.7, as did Ge₂Sb₂Te₅, the best-measured film, while one laboratory's films and two Te-rich glasses mostly read high. It followed the changes among bulk Ge–Ga–Se glasses, but among like tellurides it did worse than assuming none. Other temperatures are unchecked, and many such glasses soften or crystallise below 600 K.", "at_300_k_w_per_m_k": 0.156, "along_x_y_and_z_at_300_k_w_per_m_k": [0.15, 0.164, 0.154], "by_temperature_w_per_m_k": {"100 K": 0.145, "150 K": 0.152, "200 K": 0.154, "250 K": 0.155, "300 K": 0.156, "400 K": 0.157, "500 K": 0.157, "600 K": 0.157}}, "run_times": ["r²SCAN+rVV10 relaxation, perturbation theory and Allen–Feldman sums in our DFT code (100 atoms): 977 s on 16 vCPUs (AMD EPYC)."]}